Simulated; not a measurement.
{"formula": "Nb3Br8", "space_group": "R-3m", "property": "the optical frequencies, with the atoms that move in each", "method": {"name": "lattice dynamics at Γ, starting from the crystal as relaxed in BEEF-vdW", "program": "VASP 6.6.1", "run_in": "BEEF-vdW", "as_run": ["VASP calculated the vibrations at Γ from displacements in BEEF-vdW, for the relaxed crystal, in its magnetic order."], "in_general": "The harmonic frequencies at the zone centre of the primitive cell are calculated in the ground state's own method and magnetic order, for a metal or an insulator. They leave out the longitudinal shift, anharmonicity and the rest of the zone, so they can't show that a crystal is stable. Against 15 or more crystals' measurements, r²SCAN's and HSE06's highest frequency was typically 2 or 3% off, more if soft. Our DFT code gives the force constants, or VASP the forces on displaced atoms, from which our own scripts take them. The scripts impose the crystal's symmetry and the acoustic sum rule, and find the modes."}, "notes": ["VASP calculated the vibrations at Γ from displacements in BEEF-vdW, for the relaxed crystal, in its magnetic order."], "caution": "Some of these results are doubtful; see the notes after them.", "structure": {"cell": {"a": 7.209, "c": 41.463}, "sites": [["Nb", "18h", 0.1337, 0.8663, 0.4155], ["Br", "6c", 0, 0, 0.2166], ["Br", "6c", 0, 0, 0.3673], ["Br", "18h", 0.1648, 0.8352, 0.9527], ["Br", "18h", 0.1647, 0.8353, 0.5419]], "relaxed_in": "BEEF-vdW", "starting_structure": "a measured one from the Crystallography Open Database"}, "values": {"lowest_optical_vibration_at_Γ_in_cm⁻¹": 13, "highest_vibration_at_Γ_without_the_longitudinal_shift_in_cm⁻¹": 291}, "notes_on_the_results": {"notes": ["Optical vibrations at Γ in cm⁻¹, each with the element that has the largest share of its kinetic energy: 13 (×2, 69% Br), 33 (69% Br), 64 (×2, 99% Br), 65 (×2, 98% Br), 79 (×2, 90% Br), 82 (×2, 89% Br), 84 (72% Br), 85 (72% Br), 108 (×2, 88% Br), 109 (×2, 89% Br), 112 (98% Br), 112 (97% Br), 116 (99% Br), 118 (99% Br), 121 (×2, 88% Br), 122 (×2, 87% Br), 123 (99% Br), 124 (99% Br), 129 (93% Br), 131 (92% Br), 135 (×2, 93% Br), 136 (×2, 92% Br), 145 (×2, 87% Br), 146 (×2, 85% Br), 159 (97% Br), 160 (97% Br), 163 (×2, 88% Br), 163 (×2, 89% Br), 183 (85% Br), 185 (×2, 56% Nb), 185 (×2, 55% Nb), 187 (86% Br), 199 (71% Nb), 199 (70% Nb), 230 (×2, 77% Nb), 231 (×2, 77% Nb), 256 (81% Nb), 256 (82% Nb), 262 (×2, 69% Nb), 263 (×2, 68% Nb), 285 (60% Nb), 291 (59% Nb). In a polar crystal these are the transverse frequencies.", "The lowest frequency is too near zero to tell whether the crystal would distort, since for such a vibration a real one under 20 cm⁻¹ can't be told from an imaginary one.", "Each element's frequency in cm⁻¹, if one of its atoms moved in every primitive cell, all in step, with the other atoms held, as a root mean square over sites and directions: Nb 205 and Br 138. The root mean square of all the frequencies at Γ, with the three acoustic ones as zero, is 159 cm⁻¹."], "on_the_method": {"caveats": ["The lowest frequency is too near zero to tell whether the crystal would distort, since for such a vibration a real one under 20 cm⁻¹ can't be told from an imaginary one."]}}, "run_times": {"this_calculation": ["VASP, BEEF-vdW forces in one displaced cell for Γ phonons, 16 runs (22 atoms, 64 k-points, spin-polarised): 17 to 33 min each on 16 vCPUs, summing to 6.8 h."]}}